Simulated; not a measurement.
{"subject": "InSb with Sn on 3.12% of the Sb sites (4.5×10²⁰ cm⁻³)", "series": ["Dopants on 3.12% of the Sb sites of InSb (4.5×10²⁰ cm⁻³)", "Sn on Sb in InSb"], "host": {"name": "InSb", "space_group": "F-43m", "conventional_vectors_ang": {"a": [6.521, 0.0, 0.0], "b": [0.0, 6.521, 0.0], "c": [0.0, 0.0, 6.521]}, "about": "Its lattice was relaxed beforehand in our DFT code, with r²SCAN+rVV10.", "conduction_edge_at": "Γ", "valence_edge_at": "Γ"}, "cell": {"about": "One neutral dopant in a periodic cell with the undoped lattice, so the dopants form an ordered array, all of them substitutional, with no pairs, clusters or compensating defects. It doesn't show whether so much can be dissolved, or how much of it would be active in a real sample. In particular, one neutral dopant can't form a negative DX centre by taking another's electron.", "formula": "In32Sb31Sn", "nearest_dopants_apart_ang": 13.0, "vectors_ang": [[13.041, 0.0, 0.0], [0.0, 13.041, 0.0], [0.0, 0.0, 13.041]]}, "structure": {"method": "r²SCAN in VASP 6.6.1 (our patched build), on a k-mesh of 3×3×3, through Γ, with our own optimiser. PBEsol first relaxed 6 starts with no symmetry in a cell of 64 atoms: the dopant on its site, with its neighbours moved out or in, with a bond broken in either of two ways, and shaken. r²SCAN then relaxed the lowest few there, each with the symmetry that it nearly had, and the best once more with no symmetry and a bond stretched. A form with less symmetry is taken only if it's lower by about 0.03 eV. In r²SCAN, a dopant whose valence differs from the replaced atom's began with a moment, and unless one is given lost it, or was lower without it. A hybrid's own relaxation, which wasn't run, might trap a carrier that this leaves free.", "site": "Sb site, beside 4 In", "point_group": "-43m", "keeps_the_site's_symmetry": true, "dopant's_move_ang": 0.0, "bonds_ang": ["In 2.770", "In 2.770", "In 2.770", "In 2.770"], "the_replaced_atom's_bonds_ang": ["In 2.824", "In 2.824", "In 2.824", "In 2.824"], "atoms_near_the_dopant_ang": ["Sn 0.000 0.000 0.000", "In 1.599 -1.599 1.599", "In 1.599 1.599 -1.599", "In -1.599 -1.599 -1.599", "In -1.599 1.599 1.599"]}, "lattice_strain": {"method": "r²SCAN in VASP 6.6.1 (our patched build): the doped cell's stress, less the undoped cell's and corrected for the plane waves' cutoff and the forces left on its atoms, over the host's stiffness. This is the strain that would free the cell, to first order, averaged over the dopant's orientations. It includes the free carriers' own effect. The bands below are at the undoped lattice, and the gap's further change is the undoped host's under this strain, in r²SCAN.", "known_error": "Against measured lattices, for 17 dopants in Si, Ge, diamond, GaAs, GaSb and two oxides, the median error in the strain over the dopants' density was 0.25 Å³, or 9%, with every sign right, which passed our check. In those oxides, Nb's in SrTiO₃ was 1% too large, and Sn's in In₂O₃ 37% too small. It has no layered host.", "mean_linear_strain_percent": -0.004, "linear_strain_over_the_dopants'_density_ang3": -0.08, "gap's_further_change_eV": 0.001}, "bands": {"method": "Each method is a self-consistent run in VASP 6.6.1 (our patched build) on the structure above, with a Gaussian smearing of 0.08 eV and no spin–orbit coupling. Our own script unfolds its orbitals by projecting them on the host's Bloch states. A doped cell's band edge is where most of the weight of the host's edge state has gone, so the dopant's own states may lie in the gap beyond it. Where the dopant splits degenerate states, an edge or valley is the mean of those that fold onto one k-point of the cell. Changes are from the same cell with no dopant, and an edge's own shift is against the mean potential at the cores of the host's atoms beyond the dopant's neighbours. A share on an atom is that of the weight within all the atoms' spheres. Carriers count as free where over half of their orbital (or 35%, if that gives a whole number of them) lies on the host's few states nearest the edge, or nearly all on its nearest dozen, and the edge itself holds some. Two filled orbitals that share one such state evenly count as one. The plane waves reach 330 eV, with the PAW files In_d_GW, Sb_GW and Sn_d. The undoped host's Fermi surface for that many carriers comes from fine k-meshes of its primitive cell, in the same method, at 0 K, and gives the rigid bands' values. The unfolded band's shift and slope at 4 pairs of k-points then give the values with the dopant, and those with the same carriers in a uniform background in its place. Those points lie away from the array's Bragg planes, on HSE06's surface for the nearest of 0.5, 1, 2 or 3 carriers in the cell. An ordered array also slows an orbital just by mixing in the host's states that it folds nearby, as a random alloy wouldn't. So the slope is divided by that which the same mixture of up to 14 of the nearest would have in the rigid bands. The Fermi level and the edges keep the array's repulsion between those states, except among nearly level ones, whose mean is taken. The optical mass is ne²/ε₀ωp², with ωp unscreened, so a measured plasma edge lies lower by about √ε∞. It has no enhancement by phonons. None of these functionals has the carriers' dynamical screening, which narrows a real doped crystal's gap, and only the hybrid has part of their exchange. The absorption edge is the lowest vertical transition that the carriers don't block, whether or not it's allowed, with no excitons or band tails. The band that holds no carriers is taken to shift as its edge does. The array folds host states near the valence edge onto each other, and the dopant's self-consistent potential mixes them. The scattering potential is the root-mean-square matrix element between those that first become nearly level, about 0.25 eV from the edge and 0.48 Å⁻¹ apart, times the cell's volume. Where a second band is nearly level at the same wavevector, the mean includes the element with it too, which may be zero by symmetry. In the Born approximation the rate of scattering between them goes as its square. It isn't a mobility, and says nothing of scattering between other states. It's left out where the dopant mixes them strongly with further levels.", "known_error": "The masses missed our check against measured plasma energies: for 10 pairs of host and dopant, HSE06's median error was 32%, and the meta-GGAs' 19 to 34%. In HSE06, Mo in In₂O₃ got no mass, and counts as a miss. P in Ge was within 1%, Sn in In₂O₃ about 10% too light, C in GaAs 45% too heavy, and Nb in SrTiO₃ 65% too light. Two labs' masses for Al in ZnO themselves differ by a factor of 1.8. The rise of the absorption edge, or of the Fermi level over the valence edge, missed our check: for 10 donors in oxides and GaN, HSE06's was always above the measured one, by a median of 0.24 eV, or 82%, and the meta-GGAs' by 0.23 to 0.29 eV. It had the right order in 39 of the 41 pairs of one lab's samples that differ by over 0.05 eV. The gap's narrowing by carriers missed our check: for Si in β-Ga₂O₃ and Zn in GaAs, HSE06 gave only about 12% of that inferred from measurements, and the meta-GGAs about 5%. In our tests on F in ZnO and Al in Si, a cutoff of 620 eV with finer grids moved the meta-GGAs' change of gap, Fermi level and mass by at most 1%. For Al in 54 atoms of Si, a finer k-mesh moved HSE06's by 3%, 1% and under 1%. The array's shape matters. For 147 dopants in two shapes of cell, scaled to one concentration, r²SCAN's change of gap differed by a median of 0.012 eV (28% of it), and for one in ten by over 0.04 eV, or more than its own size. Between two shapes of cell, for 120 donors and acceptors in r²SCAN, the dopant's effect on the Fermi level differed by a median of 0.006 eV (2% of its depth), and for one in ten by over 0.04 eV (9%). Its effect on the mass differed by under 4% of the mass for nine in ten. ", "HSE06, a screened hybrid": {"k_mesh": "2×2×2, shifted off Γ", "spin": "It was run without spin.", "outcome": "Each dopant gives 1 free hole to the host's valence band, or 4.5×10²⁰ cm⁻³.", "undoped_gap_eV": 0.317, "gap_change_eV": -0.039, "conduction_edge": {"shift_eV": 0.067, "weight_kept_percent": 99, "on_the_dopant_percent": 1.2}, "valence_edge": {"shift_eV": 0.106, "weight_kept_percent": 96, "on_the_dopant_percent": 4.3}, "free_holes": {"with_the_dopant": {"fermi_level_below_the_valence_edge_eV": 0.196, "fermi_level_below_the_conduction_edge_eV": 0.473, "absorption_edge's_rise_eV": 0.338, "optical_mass_in_electron_masses": 0.358, "unscreened_plasma_energy_eV": 1.32}, "undoped_in_a_uniform_background": {"gap_change_eV": -0.012, "fermi_level_below_the_valence_edge_eV": 0.205, "absorption_edge's_rise_eV": 0.375, "optical_mass_in_electron_masses": 0.362, "unscreened_plasma_energy_eV": 1.31}, "undoped_with_rigid_bands": {"fermi_level_below_the_valence_edge_eV": 0.203, "absorption_edge's_rise_eV": 0.385, "optical_mass_in_electron_masses": 0.362, "unscreened_plasma_energy_eV": 1.31, "states_at_the_fermi_level_per_eV_cm3": 3.5e+21}}, "band_at_the_fermi_surface": {"slope_over_the_undoped_band's": 1.01, "at_each_pair_of_k_points": [1.02, 1.02, 1.01, 1.01], "with_only_the_seven_nearest_put_down_to_the_array": 0.99, "with_the_array's_own_slowing": 0.95, "weight_kept_percent": 90, "on_the_dopant_percent": 5.5, "mostly_in_its_shell": "p", "on_the_replaced_atom_when_undoped_percent": 2.5}, "scattering_potential_for_holes_eV_ang3": 93.0}, "r²SCAN, a meta-GGA": {"k_mesh": "6×6×6, shifted off Γ", "spin": "It was run without spin.", "outcome": "Each dopant gives 1 free hole to the host's valence band, or 4.5×10²⁰ cm⁻³.", "gap_change_eV": -0.023, "conduction_edge": {"shift_eV": 0.065, "weight_kept_percent": 99, "on_the_dopant_percent": 1.1}, "valence_edge": {"shift_eV": 0.088, "weight_kept_percent": 96, "on_the_dopant_percent": 4.3}, "free_holes": {"with_the_dopant": {"fermi_level_below_the_valence_edge_eV": 0.191, "fermi_level_below_the_conduction_edge_eV": 0.273, "absorption_edge's_rise_eV": 0.353, "optical_mass_in_electron_masses": 0.365, "unscreened_plasma_energy_eV": 1.31}, "undoped_in_a_uniform_background": {"gap_change_eV": 0.004, "fermi_level_below_the_valence_edge_eV": 0.199, "absorption_edge's_rise_eV": 0.388, "optical_mass_in_electron_masses": 0.369, "unscreened_plasma_energy_eV": 1.3}, "undoped_with_rigid_bands": {"fermi_level_below_the_valence_edge_eV": 0.2, "absorption_edge's_rise_eV": 0.385, "optical_mass_in_electron_masses": 0.367, "unscreened_plasma_energy_eV": 1.3, "states_at_the_fermi_level_per_eV_cm3": 3.6e+21}, "rigid_bands'_change_with_spin_orbit_coupling": {"fermi_level's_depth_eV": 0.161, "optical_mass_percent": 26}}, "band_at_the_fermi_surface": {"slope_over_the_undoped_band's": 1.01, "at_each_pair_of_k_points": [1.01, 1.02, 1.0, 1.0], "with_only_the_seven_nearest_put_down_to_the_array": 0.99, "with_the_array's_own_slowing": 0.94, "weight_kept_percent": 90, "on_the_dopant_percent": 5.5, "mostly_in_its_shell": "p", "on_the_replaced_atom_when_undoped_percent": 2.5}, "scattering_potential_for_holes_eV_ang3": 86.0}, "TASK, a meta-GGA made for band gaps": {"k_mesh": "6×6×6, shifted off Γ", "spin": "It was run without spin.", "outcome": "Each dopant gives 1 free hole to the host's valence band, or 4.5×10²⁰ cm⁻³.", "gap_change_eV": -0.032, "conduction_edge": {"shift_eV": 0.067, "weight_kept_percent": 99, "on_the_dopant_percent": 1.2}, "valence_edge": {"shift_eV": 0.099, "weight_kept_percent": 96, "on_the_dopant_percent": 4.5}, "free_holes": {"with_the_dopant": {"fermi_level_below_the_valence_edge_eV": 0.2, "absorption_edge's_rise_eV": 0.35, "optical_mass_in_electron_masses": 0.353, "unscreened_plasma_energy_eV": 1.33}, "undoped_in_a_uniform_background": {"gap_change_eV": 0.003, "fermi_level_below_the_valence_edge_eV": 0.21, "absorption_edge's_rise_eV": 0.396, "optical_mass_in_electron_masses": 0.357, "unscreened_plasma_energy_eV": 1.32}, "undoped_with_rigid_bands": {"fermi_level_below_the_valence_edge_eV": 0.21, "absorption_edge's_rise_eV": 0.393, "optical_mass_in_electron_masses": 0.355, "unscreened_plasma_energy_eV": 1.32, "states_at_the_fermi_level_per_eV_cm3": 3.4e+21}}, "band_at_the_fermi_surface": {"slope_over_the_undoped_band's": 1.01, "at_each_pair_of_k_points": [1.01, 1.01, 1.0, 1.0], "with_only_the_seven_nearest_put_down_to_the_array": 0.98, "with_the_array's_own_slowing": 0.94, "weight_kept_percent": 90, "on_the_dopant_percent": 5.9, "mostly_in_its_shell": "p", "on_the_replaced_atom_when_undoped_percent": 2.5}, "scattering_potential_for_holes_eV_ang3": 97.0}, "LAK, a meta-GGA made for gaps and bonding": {"k_mesh": "6×6×6, shifted off Γ", "spin": "It was run without spin.", "outcome": "Each dopant gives 1 free hole to the host's valence band, or 4.5×10²⁰ cm⁻³.", "gap_change_eV": -0.033, "conduction_edge": {"shift_eV": 0.063, "weight_kept_percent": 98, "on_the_dopant_percent": 1.1}, "valence_edge": {"shift_eV": 0.096, "weight_kept_percent": 95, "on_the_dopant_percent": 4.7}, "free_holes": {"with_the_dopant": {"fermi_level_below_the_valence_edge_eV": 0.188, "absorption_edge's_rise_eV": 0.33, "optical_mass_in_electron_masses": 0.369, "unscreened_plasma_energy_eV": 1.3}, "undoped_in_a_uniform_background": {"gap_change_eV": -0.002, "fermi_level_below_the_valence_edge_eV": 0.198, "absorption_edge's_rise_eV": 0.371, "optical_mass_in_electron_masses": 0.373, "unscreened_plasma_energy_eV": 1.29}, "undoped_with_rigid_bands": {"fermi_level_below_the_valence_edge_eV": 0.198, "absorption_edge's_rise_eV": 0.373, "optical_mass_in_electron_masses": 0.372, "unscreened_plasma_energy_eV": 1.29, "states_at_the_fermi_level_per_eV_cm3": 3.6e+21}}, "band_at_the_fermi_surface": {"slope_over_the_undoped_band's": 1.01, "at_each_pair_of_k_points": [1.01, 1.02, 1.0, 1.0], "with_only_the_seven_nearest_put_down_to_the_array": 0.98, "with_the_array's_own_slowing": 0.94, "weight_kept_percent": 89, "on_the_dopant_percent": 6.1, "mostly_in_its_shell": "p", "on_the_replaced_atom_when_undoped_percent": 2.4}, "scattering_potential_for_holes_eV_ang3": 92.0}}, "run_times": ["PBEsol relaxation of a doped cell in VASP, 6 runs (64 atoms): 317 to 767 s each on 8 vCPUs (AMD EPYC, Intel Xeon).", "r²SCAN relaxation of a doped cell in VASP, 2 runs (64 atoms): 843 to 4,138 s each on 32 vCPUs (AMD EPYC).", "r²SCAN bands of the doped cell in VASP (64 atoms): 2,238 s on 32 vCPUs (AMD EPYC).", "r²SCAN stress of the doped cell in VASP (64 atoms): 1,290 s on 32 vCPUs (AMD EPYC).", "r²SCAN stress of the undoped cell in VASP (64 atoms): 1,483 s on 32 vCPUs (AMD EPYC).", "r²SCAN bands of the undoped cell in VASP (64 atoms): 2,203 s on 32 vCPUs (AMD EPYC).", "r²SCAN bands of the undoped cell with carriers in a uniform background in VASP (64 atoms): 1,613 s on 32 vCPUs (AMD EPYC).", "TASK bands of the doped cell in VASP (64 atoms): 1,552 s on 32 vCPUs (Intel Xeon).", "TASK bands of the undoped cell in VASP (64 atoms): 927 s on 32 vCPUs (AMD EPYC).", "TASK bands of the undoped cell with carriers in a uniform background in VASP (64 atoms): 1,600 s on 32 vCPUs (AMD EPYC).", "LAK bands of the doped cell in VASP (64 atoms): 1,068 s on 32 vCPUs (AMD EPYC).", "LAK bands of the undoped cell in VASP (64 atoms): 1,422 s on 32 vCPUs (AMD EPYC).", "LAK bands of the undoped cell with carriers in a uniform background in VASP (64 atoms): 1,605 s on 32 vCPUs (Intel Xeon).", "HSE06 bands of the doped cell in VASP (64 atoms): 7,315 s on 32 vCPUs (Intel Xeon).", "HSE06 bands of the undoped cell in VASP (64 atoms): 7,993 s on 32 vCPUs (AMD EPYC).", "HSE06 bands of the undoped cell with carriers in a uniform background in VASP (64 atoms): 7,821 s on 32 vCPUs (AMD EPYC)."]}